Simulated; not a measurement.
{"formula": "CsHg(SO4)2", "space_group": "P-3", "property": "band gap", "method": {"name": "HSE06, without phonons or spin–orbit coupling", "program": "dft", "known_error": "In our tests HSE06 and r²SCAN disagreed on which magnets are half-metals, as on Co₂MnSi and Co₂FeSi, and we have no test of one spin's gap against measurement."}, "notes": ["HSE06 exaggerates a metal's splitting of the spins, and can make a half-metal of one that really has no such gap, or no moments.", "The calculation keeps the crystal's symmetry, so it could miss a gap that needs orbitals or charges to order, or atoms to pair.", "The remaining notes are on the crystal's structure and ground state.", "Without a U, r²SCAN can turn an insulating oxide or halide with moments into a metal.", "r²SCAN can give a metal moments that are too large, or that the real one lacks, and can choose the wrong order."], "caution": "The crystal's structure or ground state is in some doubt; see the notes after the results.", "values": {"band_gap_eV": 0.0, "gap_of_one_spin_eV": 5.23, "sizes_of_the_largest_moments_within_atomic_spheres_μB": {"O": 0.12, "Hg": 0.1}}, "structure": {"cell": {"a": 5.021, "c": 9.111}, "sites": [["Cs", "1a", 0, 0, 0], ["Hg", "1b", 0, 0, 0.5], ["S", "2d", "1/3", "2/3", 0.2907], ["O", "2d", "1/3", "2/3", 0.1305], ["O", "6g", 0.0539, 0.3881, 0.3461]], "relaxed_in": "r²SCAN", "starting_structure": "a calculated one from the Alexandria database"}, "ground_state": {"method": "r²SCAN", "program": "dft", "energy_above_hull_meV_per_atom": 77, "band_gap_eV": 0.0, "band_gap_with_spin_orbit_eV": 0.0, "magnetic_order": "ferromagnetic", "kind_of_order_is_decided_in_this_method": false}, "notes_on_the_results": {"notes": ["It is a half-metal in HSE06: the majority spin has a gap of 5.23 eV, with the Fermi level about 0.5 eV above the gap's lower edge.", "In r²SCAN it is a half-metal too.", "The remaining notes are on the crystal's structure and ground state.", "The magnetic order is undecided, since a rougher run with opposed spins, which are slight within the atomic spheres, ended near or below parallel spins and wasn't followed up.", "The ground state's Fermi level lies about 0.3 eV below a gap of about 3.5 eV, with 1 hole between them for every 12 atoms."]}, "run_times": {"this_property": ["HSE06 single point with band energies (12 atoms, 75 k-points, bands at 10 k-points, spin-polarised): 45 s on 16 vCPUs (Intel Xeon)."]}}